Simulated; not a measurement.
{"formula": "(NO2)OsF6", "space_group": "Cmmm", "property": "Bader charges", "method": {"name": "r²SCAN+rVV10, with Bader's analysis of the density", "program": "our DFT code", "known_error": "In our tests on over 100 crystals, our DFT code's and VASP's mean charges of an element differed by 0.01 e in the median, and by about 0.3 e at most, in perchlorates, where our DFT code's match a calculation with all the electrons."}, "notes": ["A Bader charge is not an oxidation state: in a salt it's usually smaller, and in an alloy it also counts how the atoms share the space.", "Our own script averages the atoms' charges, and gives any maximum of the density on a bond between two like atoms of a non-metal or metalloid to those atoms.", "The values leave out spin–orbit coupling.", "The remaining notes are on the crystal's structure and ground state.", "Without a U, the gap in r²SCAN+rVV10 of a compound with moments on an open d shell can be several times too narrow.", "With spin–orbit coupling a gap in r²SCAN+rVV10 is usually too narrow, so it needn't be nearer the real one than the gap without.", "The magnetic orders were compared without spin–orbit coupling, which is strong on Os, and can change which is lowest.", "r²SCAN+rVV10 can choose the wrong magnetic order, or give one to a crystal that really has none."], "structure": {"cell": {"a": 6.82, "b": 6.712, "c": 5.515}, "sites": [["Os", "2a", 0, 0, 0], ["N", "2c", 0.5, 0, 0.5], ["O", "4j", 0, 0.3339, 0.5], ["F", "4i", 0, 0.2803, 0], ["F", "8o", 0.192, 0, 0.247]], "relaxed_in": "r²SCAN+rVV10", "starting_structure": "a calculated one, made by putting other elements into a structure from the Materials Project or the Crystallography Open Database and relaxing it with the learned potential PET-OMat"}, "values": {"mean_charges_e": {"Os": 2.76, "N": 1.07, "O": -0.08, "F": -0.61}, "mean_basin_volumes_Å3": {"Os": 10.3, "N": 6.1, "O": 12.5, "F": 14.1}}, "ground_state": {"method": "r²SCAN+rVV10", "program": "our DFT code", "energy_above_hull_meV_per_atom": 0, "magnetic_order": "antiferromagnetic"}, "run_times": {"this_property": ["Our DFT code, r²SCAN+rVV10 single point with Bader charges (20 atoms, 144 k-points, spin-polarised): 13 s on 16 vCPUs (Intel Xeon)."]}}